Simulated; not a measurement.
{"formula": "Y3CuGeS7", "space_group": "P6_3", "property": "point defect", "of": {"defect": "Y on Cu's site"}, "method": {"name": "r²SCAN supercell at one k-point, searched from several starting structures in PBEsol, corrected for its size, and set against HSE06's band edges", "program": "VASP 6.6.1, with our DFT code for the band edges and the permittivity, and pydefect 0.10.1 for the correction"}, "notes": ["Charges from +2 to 0 were calculated, in a supercell of 48 atoms whose images lie 9.8 Å apart. There, at one mean-value k-point, away from Γ, VASP relaxed ten defect structures with PBEsol, and then, with r²SCAN, the best at each charge that the defect held. A relaxation stops, often at its first step in the second functional, once it is predicted to gain under 4 meV more in the first or 8 meV in the second, and that gain is counted. One that runs out of steps may have up to 50 meV left. The size correction (after Kumagai and Oba) uses a static permittivity of 14.6 to 16.4 by axis.", "Only the nearest neighbours are listed, so longer bonds may be left out. Where Y has a partly filled d shell, its levels are less sure, since r²SCAN misplaces such a shell. HSE06 often makes so wide a gap too narrow, by a few tenths of an eV or, in the widest, by over 2 eV, so levels may lie further from one edge or both than is given, and one just inside the true gap may be missed. The edges' error also passes into the formation energies of charged states, and of those with a shallow or localised carrier.", "The remaining notes are on the crystal's structure and ground state.", "r²SCAN puts Cu's and Ag's filled d levels too high, so such a compound's gap is typically 0.6 to 1.1 eV too narrow, and can close."], "caution": "Some of these results are doubtful; see the notes after them.", "values": {"host_band_gap_eV": 2.86, "stable_charges": [2, 0], "further_charges_may_be_stable": true, "transition_levels": [{"charges": "+2/0", "above_valence_band_eV": 2.24, "below_conduction_band_eV": 0.62}], "formation_energy_with_fermi_level_at_valence_band_top_eV": {"+2": -0.41, "0": 4.07}, "formation_energy_with_fermi_level_in_mid_gap_eV": 2.45, "growth_for_these_energies": {"favours_the_defect": "most", "chemical_potentials_from_elements_at_0_K_eV": {"Y": -5.12, "Cu": -0.54}, "in_equilibrium_with": ["elemental Ge", "solid GeS₂ from the Materials Project", "solid Y₂S₃ (structure by analogy)"]}, "opposite_growth": {"chemical_potentials_from_elements_at_0_K_eV": {"Y": -6.02, "Cu": -0.69}, "in_equilibrium_with": ["elemental S", "solid Y₂S₃ (structure by analogy)", "solid Cu₃GeS₄ from Alexandria"], "adds_to_formation_energy_eV": 0.76}}, "structure": {"cell": {"a": 9.844, "c": 5.855}, "sites": [["Y", "6c", 0.1359, 0.3582, 0], ["Cu", "2a", 0, 0, 0.0673], ["Ge", "2b", "1/3", "2/3", 0.4185], ["S", "2b", "1/3", "2/3", 0.7929], ["S", "6c", 0.0987, 0.577, 0.2593], ["S", "6c", 0.1013, 0.2581, 0.5462]], "relaxed_in": "r²SCAN", "starting_structure": "a calculated one from the Materials Project"}, "ground_state": {"method": "r²SCAN", "program": "our DFT code", "energy_above_hull_meV_per_atom": 0, "magnetic_order": "none"}, "notes_on_the_results": {"notes": ["Aligned by the mean electrostatic potential, HSE06's valence-band top lies 0.52 eV below r²SCAN's, and its conduction-band bottom 0.19 eV above r²SCAN's, whose gap is 2.15 eV with the supercell's settings. Unless it is said below, a deep level stays put while those edges move, so its depth changes by that edge's shift.", "The level (+2/0) takes more than one electron at once (negative U), and there the charge +1 lies 0.45 eV higher by a hydrogen-like estimate.", "At a charge of +2, it has 6 S at 2.59 to 2.77 Å and 1 Cu at 2.71 Å, where Cu had 3 S at 2.22 Å, and lies 1.1 Å off the site, and one Cu atom has moved 0.9 Å away from the defect's site. At a charge of 0, it has 6 S at 2.58 to 2.78 Å and 1 Cu at 2.72 Å, where Cu had 3 S at 2.22 Å, and lies 1.1 Å off the site, and one Cu atom has moved 0.9 Å away from the defect's site.", "No run was made at a negative charge, since the search stops where PBEsol shows no level of the defect's own for more electrons, so such a state isn't ruled out.", "With the Fermi level less than 0.21 eV above the valence-band top its energy is below zero, so it would form until it had pushed the Fermi level back."], "on_the_method": {"known_error": "This sort of defect wasn't checked systematically, but donors' levels deeper than 0.1 eV were 0.4 eV from measured ones on average, and anion vacancies' 0.6 eV; formation energies were 0.5 eV off for Schottky and Frenkel pairs, nearly all in halides, and a like calculation of neutral oxygen vacancies was 0.8 eV off."}}, "run_times": {"this_property": ["Our DFT code, r²SCAN single point (24 atoms, 36 k-points): 18 s on 4 vCPUs (AMD EPYC).", "Our DFT code, HSE06 single point with band energies (24 atoms, 36 k-points, bands at 3 k-points): 3.8 min on 16 vCPUs (AMD EPYC).", "Our DFT code, r²SCAN single point with band energies (24 atoms, 45 k-points, bands at 4 k-points): 28 s on 4 vCPUs (AMD EPYC).", "Our DFT code, r²SCAN DFPT Γ-point phonons, permittivity and Born charges with their ground state (24 atoms, 45 k-points, further k-points of its own for the field's response): 2.0 min on 16 vCPUs (AMD EPYC).", "pydefect, finite-size charge corrections, 7 runs: 2 to 4 s each on 4 vCPUs, summing to 18 s.", "Its runs, timed or not, include those on the perfect crystal, and any on an element, but not those behind its hull of competing phases."]}}